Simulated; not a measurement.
{"formula": "V6SnSb", "space_group": "Amm2", "property": "magnetic ordering temperature, exchange couplings and magnons", "method": {"name": "r²SCAN linear response, with a classical Monte Carlo", "program": "The DFT code and UppASD 6.0.2"}, "notes": ["The spins are turned slightly, with all the electrons free to relax, and the energy is mapped on E = −Σ J e·e over pairs of unit vectors, so a positive J favours parallel spins.", "The model leaves out anisotropy, which can hold a collinear order against a small gain.", "The Curie–Weiss temperature is much rougher than an ordering temperature, and can have the wrong sign where couplings compete.", "A coupling's neighbours are the number of such pairs that an atom of its first site has, on average.", "An element's sites are numbered as they come in the structure.", "The values leave out spin–orbit coupling.", "The remaining notes are on the crystal's structure and ground state.", "r²SCAN can give a metal moments that are too large, or that the real one lacks, and can choose the wrong order."], "caution": "Some of these results are doubtful; see the notes after them.", "structure": {"cell": {"a": 4.558, "b": 5.526, "c": 9.859}, "sites": [["V", "2a", 0, 0, 0], ["V", "2b", 0.5, 0, 0.3239], ["V", "4d", 0, 0.2178, 0.2345], ["V", "4e", 0.5, 0.2187, 0.0898], ["Sn", "2a", 0, 0, 0.4955], ["Sb", "2b", 0.5, 0, 0.8293]], "relaxed_in": "r²SCAN", "starting_structure": "a calculated one from the Alexandria database"}, "values": {"curie_temperature_K": null, "mean_field_temperature_K": 603, "curie_weiss_temperature_K": -908, "model_keeps_the_order": false, "magnon_bandwidth_meV": null, "mean_spins_with_what_they_induce_μB": {"V1": 1.38, "V2": 1.33, "V3": 0.75, "V4": 0.74}, "chief_couplings": [{"pair": "V3–V3", "distance_Å": 2.41, "neighbours": 1, "spins": "parallel", "J_meV": -46.2}, {"pair": "V4–V4", "distance_Å": 2.42, "neighbours": 1, "spins": "parallel", "J_meV": -40.3}, {"pair": "V2–V4", "distance_Å": 2.61, "neighbours": 2, "spins": "opposed", "J_meV": -54.5}, {"pair": "V2–V4", "distance_Å": 3.05, "neighbours": 2, "spins": "opposed", "J_meV": -17.7}, {"pair": "V1–V3", "distance_Å": 2.61, "neighbours": 2, "spins": "opposed", "J_meV": -54.4}, {"pair": "V3–V4", "distance_Å": 2.69, "neighbours": 2, "spins": "parallel", "J_meV": -9.7}, {"pair": "V2–V3", "distance_Å": 2.72, "neighbours": 4, "spins": "opposed", "J_meV": -31.3}, {"pair": "V1–V4", "distance_Å": 2.73, "neighbours": 4, "spins": "opposed", "J_meV": -30.7}, {"pair": "V1–V2", "distance_Å": 3.92, "neighbours": 2, "spins": "parallel", "J_meV": -19.6}]}, "ground_state": {"method": "r²SCAN", "program": "dft", "energy_above_hull_meV_per_atom": 74, "magnetic_order": "ferrimagnetic"}, "notes_on_the_results": {"notes": ["In this calculation it is a metal.", "All of one atom's couplings add up to: V1 +250, V2 +267, V3 +74.4, V4 +75.5 meV. In such a sum each counts as positive where it favours this order. The model fades them out between 12 and 24 Å, and each sum is of the faded ones, though the chief couplings are given whole. In the model, parallel spins lie 189 meV per spin above this order, with the structure held.", "Cooled in UppASD, the model ends in a spiral or canted state, 0.30 meV per spin below this order. That gain is 0.4% of the cooled state's energy. In that state the V3–V3 pairs at 2.41 Å that are parallel in this order have a mean cosine of +0.70, and the V4–V4 pairs at 2.42 Å that are parallel in this order have a mean cosine of +0.70.", "In a classical Monte Carlo (UppASD) the cooled state orders at 365 K, against 603 K in mean field. Since that state isn't the collinear order that was calculated, only the mean-field figure, which is nearly the same for both, is given as a value. Pairs with the small moments of V3 and V4 carry 86% of the couplings. Such moments change their size as they turn, which the model leaves out, so the temperatures are rough. In a ferrimagnet the Curie–Weiss temperature describes only the susceptibility far above the transition, and says little about the transition itself.", "The response is on a k-mesh of 720 points, with a smearing of 0.1 eV.", "A metal's distant couplings converge slowly. In our test on 142 metals of up to 16 atoms, by the force theorem, a k-mesh 1.5 times as fine, with the couplings faded out by 36 Å, changed the mean-field temperature by a median 1%. It changed those stiffnesses and magnon speeds that we would give as values by a median 3%, and one in ten by over 14%, and it reversed the order's stability against small turns in 9 of the metals.", "The remaining notes are on the crystal's structure and ground state.", "Another structure of this formula, one from OQMD in space group Pm-3, lies 58 meV per atom below the crystal."]}, "run_times": {"this_property": ["r²SCAN single point (8 atoms, 120 k-points, spin-polarised, light settings): 23 s on 4 vCPUs (Intel Xeon).", "r²SCAN single point with exchange couplings (8 atoms, 720 k-points, spin-polarised): 42 min on 8 vCPUs (Intel Xeon).", "UppASD, classical Heisenberg Monte Carlo temperature scan with the model's ground state (6 spins and 8,386 couplings per cell, supercells of some thousands of spins): 12 min on 4 vCPUs (AMD EPYC).", "Together these used 6.4 vCPU-hours."]}}